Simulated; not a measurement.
{"formula": "BaZnInBi2", "space_group": "C2/m", "property": "Bader charges", "method": {"name": "r²SCAN+rVV10, with Bader's analysis of the density", "program": "our DFT code", "known_error": "In our tests on over 100 crystals, our DFT code's and VASP's mean charges of an element differed by 0.01 e in the median, and by about 0.3 e at most, in perchlorates, where our DFT code's match a calculation with all the electrons."}, "notes": ["Sites are numbered by element in the order of the structure's list, and are given only where an element's atoms differ by 0.05 e or more.", "A Bader charge is not an oxidation state: in a salt it's usually smaller, and in an alloy it also counts how the atoms share the space.", "Our own script averages the atoms' charges, and gives any maximum of the density on a bond between two like atoms of a non-metal or metalloid to those atoms.", "Electrons between the atoms, as in an electride, count as an atom's unless the density has a maximum there.", "The values leave out spin–orbit coupling."], "structure": {"cell": {"a": 13.009, "b": 5.252, "c": 9.91, "beta": 102.6}, "sites": [["Ba", "4i", 0.1411, 0, 0.2099], ["Zn", "4i", 0.0977, 0, 0.5589], ["In", "4i", 0.4338, 0, 0.2728], ["Bi", "4i", 0.1543, 0, 0.8541], ["Bi", "4i", 0.3477, 0, 0.5425]], "relaxed_in": "r²SCAN+rVV10", "starting_structure": "a calculated one from the Alexandria database"}, "values": {"mean_charges_e": {"Ba": 1.29, "Zn": 0.05, "In": 0.12, "Bi": -0.73}, "charges_of_unlike_sites_e": {"Bi1": -0.87, "Bi2": -0.6}, "mean_basin_volumes_Å3": {"Ba": 31.4, "Zn": 19.0, "In": 30.8, "Bi": 42.0}}, "ground_state": {"method": "r²SCAN+rVV10", "program": "our DFT code", "energy_above_hull_meV_per_atom": 120, "magnetic_order": "none"}, "run_times": {"this_property": ["Our DFT code, r²SCAN+rVV10 single point with Bader charges (10 atoms, 300 k-points): 21 s on 16 vCPUs (Intel Xeon)."]}}